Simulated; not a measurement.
{"formula": "CuGeO3", "space_group": "Pmma", "property": "refractive index and optical absorption", "method": {"name": "r²SCAN+rVV10 by independent particles, moved to HSE06's gap, without excitons, local fields, phonons or spin–orbit coupling", "program": "our DFT code", "known_error": "We have no test on magnets, and in our tests on 54 other crystals with direct gaps over 1.2 eV, it missed the refractive index measured below the gap by 3% on average."}, "notes": ["In a magnet one shift for all transitions is crude, and those within an ion's own shell, which colour many such crystals, are missing.", "The onsets share the error of HSE06's gap. In our tests on nine magnetic oxides of copper, HSE06's gap was always wider than the measured one, by 1.4 eV on average.", "The remaining notes are on the crystal's structure and ground state.", "Without a U, the gap in r²SCAN+rVV10 of a compound with moments on an open d shell can be several times too narrow.", "r²SCAN+rVV10 can choose the wrong magnetic order, or give one to a crystal that really has none."], "values": {"refractive_index_at_long_wavelengths": 1.89, "electronic_permittivity": 3.58, "refractive_index_at_589_nm": 1.94, "refractive_index_at_589_nm_by_polarisation": {"along a": 1.86, "along b": 2.04, "along c": 1.91}, "birefringence_at_long_wavelengths": 0.156, "birefringence_at_589_nm": 0.182, "abbe_number": 24, "onset_of_direct_absorption_at_1_per_μm_eV": 3.91, "onset_above_band_gap_eV": 0.03, "onset_of_direct_absorption_at_10_per_μm_eV": 3.94, "direct_absorption_at_589_nm_per_μm": 0, "efficiency_of_an_ideal_solar_cell_0.5_μm_thick_by_direct_absorption_percent": 0.1}, "measured": ["The measured optical gap is about 3.5 eV, at an unstated temperature, from the absorption edge, taken here to be of the form with space group Pmma (quoted by Otto, arXiv:1705.00526, 2017).", "A measured optical gap includes the effect of vibrations, which usually narrow it, by as much as 1 eV in the widest gaps. The exciton's binding lowers it too, and only some calculations include that. It can lie above a calculated one where the gap is indirect or forbidden, or where it is read from a Tauc plot, which depends on the kind of transition that is assumed.", "Measured: electronic permittivity 3 (along y).", "Measured: electronic permittivity 3 (along y, axis labelled y in source)."], "structure": {"cell": {"a": 8.23, "b": 2.947, "c": 4.819}, "sites": [["Cu", "2a", 0, 0, 0], ["Ge", "2f", 0.25, 0.5, 0.4337], ["O", "2e", 0.25, 0, 0.6403], ["O", "4j", 0.0776, 0.5, 0.2222]], "relaxed_in": "r²SCAN+rVV10", "starting_structure": "a measured one from the Crystallography Open Database"}, "ground_state": {"method": "r²SCAN+rVV10", "program": "our DFT code", "energy_above_hull_meV_per_atom": 61, "magnetic_order": "antiferromagnetic"}, "notes_on_the_results": {"notes": ["Every transition is moved up by 1.91 eV, which makes the least direct gap 3.87 eV, as in HSE06. That is also its band gap.", "The transition across r²SCAN+rVV10's least direct gap is forbidden or nearly so: its Kane energy 2|p|²/m is under 0.01 eV. No transition at that point up to 3.0 eV higher has a mean Kane energy of 1 eV. But absorption is strong just above that gap, so the transition across the least direct gap doesn't describe the edge.", "The polarisations' onsets lie close together: their spread, from where one reaches 1 per μm to where all do, is 0.01 eV.", "Up to 11 eV, the mean ε₂, smoothed, has peaks of 2.6 at 4.1 eV, 0.86 at 5.4 eV, 3.5 at 6.6 eV and 2.3 at 8.4 eV.", "The remaining notes are on the crystal's structure and ground state.", "An estimate puts this formula's other structure higher. It rests on a stored DFT result in VASP's r²SCAN+rVV10, shifted by a fit to the scale of our DFT code's r²SCAN+rVV10. Only the shift depends on a structure that a learned potential relaxed."]}, "run_times": {"this_property": ["Our DFT code, HSE06 single point with band energies (20 atoms, 32 k-points, bands at 3 k-points, spin-polarised): 3.4 min on 16 vCPUs (AMD EPYC).", "Our DFT code, r²SCAN+rVV10 single point with independent-particle optics, 2 runs (20 atoms, 180 k-points, spin-polarised): 24 s (1 k-point for the optics, 28 empty bands) and 9.4 min (54 empty bands) on 16 vCPUs.", "Together these used 3.5 vCPU-hours."]}}